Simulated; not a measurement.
{"formula": "La8AgIn2", "space_group": "Immm", "property": "relaxed structure and formation energy", "method": {"name": "r²SCAN", "program": "dft", "known_error": "On alloys and other crystals with few anions or none in our tests, it missed measured formation enthalpies by 0.05 eV per atom and volumes by 1.5% on average. Its competing phases and elements may have used any of our builds. Put on one zero, their energies agreed within 0.13 meV per atom in nine of ten, but about one magnetic run in fifty ended in another state."}, "notes": ["A learned potential took the relaxation's first steps, and DFT finished it. No distortion of lower symmetry was looked for, except any that an order of spins or orbitals brings, so the crystal may be unstable against one.", "The hull is built from a list of measured and predicted phases of these elements, in the same method. Most of those were relaxed by a learned potential and then loosely by DFT, which in a few left the potential's cell as it was.", "In our tests the cohesive energies of 22 transition metals missed by 0.4 eV per atom on average, and a compound carries its elements' errors in proportion.", "The states at the Fermi level are averaged over about 0.1 eV.", "A label such as La1 counts that element's sites, in the structure's order.", "The formation energy is relative to double hcp La, fcc Ag and tetragonal In.", "Our list of phases has no other structure of this formula, so none was compared."], "structure": {"cell": {"a": 5.562, "b": 7.388, "c": 17.316}, "sites": [["La", "4g", 0, 0.2815, 0], ["La", "4i", 0, 0, 0.1996], ["La", "8l", 0, 0.2338, 0.3627], ["Ag", "2b", 0, 0.5, 0.5], ["In", "4j", 0.5, 0, 0.3141]], "relaxed_in": "r²SCAN", "before_relaxation": {"source": "a calculated one from the Alexandria database", "space_group": "Immm", "cell": {"a": 5.564, "b": 7.39, "c": 17.296}, "sites": [["La", "4g", 0, 0.2821, 0], ["La", "4i", 0, 0, 0.1971], ["La", "8l", 0, 0.2347, 0.3619], ["Ag", "2b", 0, 0.5, 0.5], ["In", "4j", 0.5, 0, 0.3139]]}}, "values": {"formation_energy_eV_per_atom": -0.278, "energy_above_hull_meV_per_atom": 57, "cohesive_energy_eV_per_atom": 3.83, "band_gap_eV": 0.0, "states_at_fermi_level_per_eV_per_atom": 1.07, "unenhanced_sommerfeld_coefficient_mJ_per_K2_per_mol_of_atoms": 2.53, "density_g_per_cm3": 6.76, "volume_Å3_per_atom": 32.35, "magnetic_order": "none", "dimensions_of_bonding": 3, "is_polar": false, "nearest_neighbours_Å": {"La–Ag": 3.09, "La–La": 3.23, "La–In": 3.38}, "neighbours": {"La1": "7 La (1 at 3.23, 4 at 3.66 and 2 at 4.03 Å), 2 Ag at 3.47 Å and 2 In at 3.60 Å", "La2": "8 La (2 at 3.31, 4 at 3.57 and 2 at 4.03 Å) and 4 In (2 at 3.42 and 2 at 3.70 Å)", "La3": "1 Ag at 3.09 Å, 7 La at 3.31 to 3.93 Å and 3 In (2 at 3.38 and 1 at 3.64 Å)", "Ag": "8 La (4 at 3.09 and 4 at 3.47 Å) [cube]", "In": "12 La at 3.38 to 3.70 Å [anticuboctahedron]"}, "lowest_mixture_of_other_formulas": [{"formula": "La3In", "space_group": "P6_3/mmc", "share_of_atoms": 0.727, "formation_energy_eV_per_atom": -0.392, "structure_is_by_analogy": true}, {"formula": "La2Ag", "space_group": "Pnma", "share_of_atoms": 0.273, "formation_energy_eV_per_atom": -0.181, "structure_is_by_analogy": true}], "energy_above_that_mixture_meV_per_atom": 57}, "notes_on_the_results": {"notes": ["The La₃In in the mixture lies 6 meV per atom below a measured form, which is in space group Pm-3m (COD 1538828).", "No lower state came from starting with parallel or opposed spins."]}, "run_times": {"relaxation_and_ground_state": ["The learned potential PET-MAD, first guess at the structure, which DFT may not use (11 atoms): 19 s on 4 vCPUs (Intel Xeon).", "r²SCAN single point, 12 runs (11 atoms): from 17 s (96 k-points, light settings) to 42 s (96 k-points, spin-polarised, light settings) on 4 vCPUs, summing to 7.3 min.", "r²SCAN single point, 6 runs (11 atoms, 96 k-points, spin-polarised, light settings): 23 to 29 s each on 16 vCPUs, summing to 2.6 min.", "r²SCAN relaxation (11 atoms, 135 k-points, 8 steps): 26 s on 16 vCPUs (AMD EPYC).", "r²SCAN single point with band energies (11 atoms, 144 k-points, bands at 110 k-points): 17 s on 16 vCPUs (AMD EPYC).", "Together these used 84 vCPU-minutes."]}}